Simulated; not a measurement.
{"formula": "Al2SiO4(OH)2", "space_group": "Pnma", "property": "the elastic constants, and the bulk, shear and Young's moduli", "method": {"name": "small strains, starting from the crystal as relaxed in vdW-DF3-opt2", "program": "VASP 6.6.1", "run_in": "vdW-DF3-opt2", "as_run": ["VASP strained the relaxed crystal, in vdW-DF3-opt2."], "in_general": "The cell is strained slightly along each independent direction, its atoms are relaxed, and the elastic constants are read from the stresses, in the ground state's own method and magnetic order. The moduli are Hill's means for a dense polycrystal at 0 K. They say how a perfect crystal gives at first, and nothing of when it yields or breaks. Our DFT code, VASP or ABINIT gives the forces and stresses, and our own scripts fit the constants to them. Outside our DFT code they also relax the atoms, and they correct VASP's stress for its cutoff.", "caveats": ["The real crystal has each H in one of two places at random. This is an ordered model of it."]}, "notes": ["VASP strained the relaxed crystal, in vdW-DF3-opt2."], "caution": "Some of these results are doubtful; see the notes after them.", "structure": {"cell": {"a": 9.004, "b": 8.56, "c": 4.678}, "sites": [["Al", "8d", 0.13, 0.0804, 0.0958], ["H", "8d", 0.2215, 0.1367, 0.5568], ["Si", "4c", 0.4391, 0.25, 0.899], ["O", "4c", 0.0293, 0.25, 0.2929], ["O", "4c", 0.2535, 0.25, 0.9284], ["O", "8d", 0.0071, 0.5942, 0.214], ["O", "8d", 0.248, 0.5638, 0.9081]], "relaxed_in": "vdW-DF3-opt2", "starting_structure": "a calculated one from the Open Quantum Materials Database"}, "values": {"bulk_modulus_in_GPa": null, "shear_modulus_in_GPa": null, "Young's_modulus_in_GPa": null}, "notes_on_the_results": {"notes": ["Stiffness: a strain of about 1% moves atoms by up to 0.66 Å, too far for the stresses to be taken as linear in it, so there are no reliable elastic constants. The crystal is very soft along that motion, or unstable. Atoms of the site H move furthest, one of them roughly along [110], under the strain ε₃ = +1%, ε₆ = −1.5% (x along a and y in the plane of a and b).", "A linear fit to the stresses all the same gives, in GPa, C₁₁ = 332, C₁₂ = 79.5, C₁₃ = 159, C₂₂ = 276, C₂₃ = 126, C₃₃ = 151, C₄₄ = 108, C₅₅ = 118, C₆₆ = 81.2 (atoms relaxed under strains of about 1%, x along a and y in the plane of a and b). Hill's mean of those gives a bulk modulus of 157 GPa and a shear modulus of 70.1 GPa. These numbers may be far off, and don't count as results."]}, "run_times": {"this_calculation": ["The learned potential PET-OMat, finite-difference Hessian to precondition DFT's relaxation, 6 runs (44 atoms): 23 to 26 s each on 4 vCPUs (AMD EPYC), summing to 2.4 min.", "VASP, vdW-DF3-opt2 relaxation in a fixed cell for the elastic constants, 5 runs (44 atoms, 54 k-points): from 9.2 min (4 steps) to 12 min (5 steps) on 32 vCPUs, summing to 53 min.", "VASP, vdW-DF3-opt2 relaxation in a fixed cell for the elastic constants, unconverged (44 atoms, 54 k-points, 26 steps): 55 min on 32 vCPUs (AMD EPYC).", "VASP, vdW-DF3-opt2 single point for the elastic constants (44 atoms, 54 k-points): 2.8 min on 32 vCPUs (AMD EPYC).", "Together these used 59 vCPU-hours."]}}